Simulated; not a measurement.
{"formula": "La3Ga5ZrO14", "space_group": "P321", "property": "effective masses", "method": {"name": "r²SCAN without spin–orbit coupling or phonons, as the bare bands' conductivity masses, averaged over each edge's carriers at 300 K", "program": "The DFT code and BoltzTraP2 26.3.1", "known_error": "We have no test on bands as narrow as its holes', whose masses depend strongly on the functional, and whose real carriers often hop as small polarons, while in our tests the electrons' masses of 12 semiconductors were 8% off HSE06's."}, "notes": ["A carrier's mass is the harmonic mean over directions.", "The distance to the next band is the least at one k-point, among the states within 0.1 eV of the edge.", "Coordinates of k are in the reciprocal axes of the conventional cell.", "The remaining notes are on the crystal's structure and ground state.", "The gap in r²SCAN is typically 20 to 30% too narrow, by our tests."], "structure": {"cell": {"a": 8.301, "c": 5.168}, "sites": [["La", "3e", 0.4267, 0, 0], ["Ga", "2d", "1/3", "2/3", 0.469], ["Ga", "3f", 0.7529, 0, 0.5], ["Zr", "1a", 0, 0, 0], ["O", "2d", "1/3", "2/3", 0.818], ["O", "6g", 0.083, 0.2295, 0.7551], ["O", "6g", 0.1467, 0.6875, 0.3032]], "relaxed_in": "r²SCAN", "starting_structure": "a calculated one from the Materials Project"}, "values": {"electron_mass_mₑ": 0.48, "electron_masses_by_direction_mₑ": {"in the ab plane": 0.54, "along c": 0.4}, "electron_density_of_states_mass_mₑ": 0.47, "effective_density_of_conduction_states_at_300_K_per_cm3": 8.2e+18, "conduction_bottom_at": "Γ", "distance_to_the_next_conduction_band_eV": 0.84, "hole_mass_mₑ": 4.2, "hole_masses_by_direction_mₑ": {"in the ab plane": 5.7, "along c": 2.8}, "hole_density_of_states_mass_mₑ": 7.3, "effective_density_of_valence_states_at_300_K_per_cm3": 5e+20, "valence_top_at": "near k = (0, 0, 0.44)", "distance_to_the_next_valence_band_eV": 0.0}, "ground_state": {"method": "r²SCAN", "program": "dft", "energy_above_hull_meV_per_atom": 4, "magnetic_order": "none"}, "run_times": {"this_property": ["r²SCAN single point with band energies, 5 runs (23 atoms, 36 k-points): from 19 s (bands at 31 k-points) to 92 s (bands at 320 k-points) on 16 vCPUs (AMD EPYC), summing to 3.9 min.", "r²SCAN single point with band energies (23 atoms, 36 k-points, bands at 1 k-point): 20 s on 4 vCPUs (AMD EPYC).", "BoltzTraP2, band interpolation and Boltzmann transport (23 atoms, 9 bands, 271 irreducible k-points): 9 s on 4 vCPUs (AMD EPYC).", "Together these used 65 vCPU-minutes."]}}